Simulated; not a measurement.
{"material": "amorphous SiO₂/largely crystalline HfO₂ with an oxide layer of 75% Mg and 25% Zr", "family": "dipole layers between amorphous silica and largely crystalline hafnia", "design": {"dopant": "Zr", "codopant": "Mg", "share": 75}, "added_cations_1e14_per_cm2": {"Mg": 5.44, "Zr": 1.81}, "method": "Learned potentials made this structure. NEP89 quenched the two films, and PET-MAD relaxed them, and then, with every mass set to 25 u, melted the middle of the stack at 5000 K, held it at 3200 K for 4.5 ps, cooled it to 1400 K in 9 ps and then to 100 K, and relaxed it. r²SCAN at 500 eV (PAW, Γ point, dipole correction) then relaxed it for up to 12 steps, towards 0.12 eV/Å. Atoms tagged 0 stayed where the potentials put them, and those tagged 2 moved as one body. The undoped stacks' and crystalline oxides' values were calculated beforehand in the DFT code, with the same PAW files. A threshold shift is the vacuum step of a blank, which is the same stack with a layer of HfO₂, less this stack's.", "check_against_measurements": "This method missed its check: for six elements, differences between mean shifts were 0.32 V off, where 0.25 was allowed and predicting no change gives 0.44. That supports a large change's direction, and not its size. The other quantities are unchecked. No measured shift was compared for Zr.", "limits": "There is no silicon channel, gate metal or fixed charge, and the layer was put at the interface by hand. The potentials have no explicit long-range electrostatics. PET-MAD's energies favour large dipoles more than r²SCAN's do, so it probably exaggerates differences between layers. The slab's free faces can set its gap. The melt's height is fixed by an assumed volume for each oxide, which the added thickness mostly repeats.", "note": "This is one small glass. Its step scatters from glass to glass by 0.6 to 1.2 V, depending on the layer, so only the mean of many is a prediction. A state's shares are as the DFT code divides it among the atoms, and another division would give other shares.", "zero_of_the_shifts": "The blank only adds HfO₂ to HfO₂, which should shift nothing, yet its vacuum step lies 0.26 ± 0.05 V from that of the stack with no layer, for an unknown cause. So the zero of these shifts is unsure by about that much, and those from the blank were mostly more negative than the measured ones. This layer's mean shift is negative from the blank and positive from the stack with no layer, so the calculation doesn't show which way it moves a threshold.", "threshold_shift_of_all_cells_V": {"mean": -0.155, "standard_error": 0.074, "cells": 128, "mean_from_the_stack_with_no_layer": 0.11}, "r2SCAN": {"vacuum_step_hafnia_less_silica_eV": -0.006, "slab_gap_eV": 3.645, "highest_filled_state_shares": {"O": 0.96, "Si": 0.0, "Hf": 0.04, "Mg": 0.0, "Zr": 0.0}, "lowest_empty_state_shares": {"O": 0.57, "Si": 0.09, "Hf": 0.03, "Mg": 0.06, "Zr": 0.25}, "threshold_shift_V": -0.969, "largest_force_left_eV_per_angstrom": 0.072, "dopants": {"Mg": {"effective_coordination_number": 4.05, "oxygen_bond_angstrom": 1.996, "share_of_its_oxygens_on_Si": 0.5, "share_of_its_oxygens_on_Hf": 0.44}, "Zr": {"effective_coordination_number": 4.19, "oxygen_bond_angstrom": 2.015, "share_of_its_oxygens_on_Si": 0.33, "share_of_its_oxygens_on_Hf": 0.56}}, "Si_O_Si_bridges": 43, "oxygens_on_one_Si": 10, "O_O_bonds": 0}, "structure_from_the_learned_potentials": {"cell_angstrom": [10.5, 10.5, 29.0], "elements": "O O O O O O Si O Si Si Si O O O O O Si Si Si O O O O O O Si Si Si O O O Si O O O O Si O O O O Si O O O O Si Si O O Si Si O O Si O O O O O Si Si Si Si O O O Si O O O Si O O Hf O O Hf O Hf O O O Hf O Hf O O O O Hf O Hf Hf Hf Hf O O O O O O Hf O O O Hf O Hf O O O O Hf O O Hf Hf O O O Hf O O Hf O Hf O O O Hf Hf O O O Hf Hf O O O O Hf O O Mg Zr Mg O Mg Mg O O Zr O O Mg O Mg O O O O", "tags": "101110011011010001010010011000100001011110010000100011110011111001010101211122122221221112212111211211222111121122221212211221122111221221112221111111111111111111", "positions_angstrom": [[7.94, 2.404, 10.51], [5.072, 6.774, 6.796], [6.255, 5.466, 9.735], [8.796, 4.199, 12.407], [0.585, 8.297, 12.247], [7.881, 7.636, 6.459], [1.552, 8.604, 6.801], [6.29, 10.12, 12.262], [4.595, 5.419, 9.909], [4.148, 9.952, 6.634], [0.86, 2.001, 12.73], [4.62, 7.02, 10.386], [2.979, 3.093, 6.703], [4.87, 1.998, 12.462], [3.766, 5.393, 8.526], [9.77, 1.144, 8.89], [4.413, 2.364, 6.935], [7.383, 9.523, 11.278], [8.202, 1.289, 9.294], [4.064, 4.254, 10.902], [1.189, 4.68, 8.285], [5.832, 3.13, 6.627], [3.831, 10.216, 13.337], [2.469, 7.542, 7.666], [9.342, 5.638, 5.738], [1.32, 6.948, 11.728], [3.696, 0.861, 12.207], [9.357, 4.074, 6.184], [6.7, 7.83, 8.65], [0.802, 9.751, 7.665], [1.172, 6.674, 10.135], [0.252, 5.694, 9.146], [4.373, 0.968, 6.086], [9.897, 6.681, 8.146], [2.63, 5.498, 6.203], [7.058, 7.923, 11.098], [3.447, 0.871, 9.088], [0.416, 2.956, 11.494], [0.555, 9.972, 10.33], [6.307, 4.012, 12.098], [0.667, 5.502, 12.362], [7.42, 2.819, 6.906], [1.883, 1.278, 8.904], [3.946, 4.245, 13.535], [0.444, 3.66, 6.096], [4.423, 2.023, 8.523], [1.805, 4.212, 6.828], [0.62, 0.262, 8.904], [8.851, 9.479, 11.945], [3.784, 10.035, 8.226], [9.432, 7.019, 6.605], [6.34, 7.835, 7.073], [7.76, 0.051, 14.74], [9.797, 4.9, 10.149], [6.233, 7.106, 10.001], [2.729, 6.964, 12.511], [8.34, 2.939, 5.498], [7.462, 1.465, 7.84], [1.519, 5.748, 15.219], [3.706, 0.478, 10.644], [4.74, 3.673, 12.308], [10.174, 4.389, 11.624], [1.268, 7.244, 15.871], [3.541, 6.37, 7.251], [8.438, 3.956, 7.582], [7.591, 10.39, 9.898], [2.795, 9.296, 5.928], [7.638, 3.106, 11.992], [5.598, 9.187, 6.508], [0.116, 0.525, 12.754], [0.24, 7.899, 6.062], [10.411, 9.694, 11.781], [7.812, 3.015, 21.483], [6.727, 5.934, 17.26], [2.675, 6.682, 19.291], [9.654, 4.764, 16.165], [7.811, 10.016, 21.484], [3.973, 1.262, 21.981], [1.22, 1.376, 19.463], [1.308, 6.511, 23.076], [7.855, 1.264, 23.441], [10.34, 6.513, 21.682], [10.339, 3.012, 21.684], [7.519, 2.84, 19.389], [2.602, 4.761, 23.452], [1.308, 3.011, 23.076], [3.712, 8.358, 19.828], [3.462, 10.365, 17.631], [8.911, 1.138, 19.794], [7.855, 4.763, 23.439], [6.562, 3.01, 23.07], [4.749, 8.482, 15.391], [9.225, 4.762, 21.968], [2.377, 3.035, 19.271], [5.075, 4.665, 18.18], [7.451, 9.896, 19.339], [0.162, 1.261, 23.496], [9.198, 6.477, 18.062], [8.897, 9.802, 17.932], [5.416, 1.26, 23.502], [1.453, 7.062, 17.515], [6.382, 1.151, 19.478], [1.308, 10.01, 23.076], [0.161, 4.762, 23.498], [2.562, 6.514, 21.495], [6.448, 4.746, 19.65], [10.156, 4.512, 18.208], [8.984, 4.689, 19.861], [5.0, 1.242, 17.847], [10.338, 10.011, 21.685], [10.131, 7.753, 15.942], [3.746, 1.302, 19.761], [5.086, 10.011, 21.689], [6.562, 6.51, 23.07], [2.603, 1.264, 23.453], [5.415, 8.26, 23.501], [5.688, 8.031, 17.065], [9.225, 1.262, 21.969], [3.737, 3.117, 17.789], [2.56, 3.016, 21.493], [7.813, 6.515, 21.483], [7.63, 6.411, 19.462], [7.469, 8.075, 16.017], [2.603, 8.263, 23.45], [3.974, 8.261, 21.979], [8.941, 8.208, 19.902], [10.376, 8.294, 18.396], [5.415, 4.761, 23.501], [7.854, 8.262, 23.438], [8.966, 2.89, 18.015], [2.434, 10.081, 19.346], [10.207, 1.167, 18.007], [0.161, 8.26, 23.498], [5.086, 3.011, 21.689], [1.311, 4.891, 19.286], [6.562, 10.01, 23.071], [9.226, 8.261, 21.968], [0.91, 9.931, 17.939], [6.237, 2.997, 17.753], [6.507, 7.994, 19.129], [5.087, 6.51, 21.687], [3.973, 4.761, 21.98], [2.56, 10.017, 21.494], [3.777, 4.815, 19.801], [2.454, 5.351, 13.582], [6.128, 0.66, 14.027], [8.835, 9.598, 15.977], [9.929, 0.857, 16.073], [9.186, 1.423, 14.398], [0.773, 3.804, 15.628], [4.966, 1.009, 15.684], [0.39, 2.709, 14.084], [8.441, 6.353, 16.191], [7.631, 2.062, 13.235], [2.404, 1.759, 12.532], [3.556, 8.277, 13.758], [0.958, 3.035, 17.496], [3.496, 10.016, 15.731], [2.127, 8.409, 15.167], [4.22, 6.528, 17.801], [1.235, 8.186, 19.783], [6.115, 9.948, 17.678]]}, "structure_after_r2SCAN": {"cell_angstrom": [10.5, 10.5, 29.0], "elements": "O O O O O O Si O Si Si Si O O O O O Si Si Si O O O O O O Si Si Si O O O Si O O O O Si O O O O Si O O O O Si Si O O Si Si O O Si O O O O O Si Si Si Si O O O Si O O O Si O O Hf O O Hf O Hf O O O Hf O Hf O O O O Hf O Hf Hf Hf Hf O O O O O O Hf O O O Hf O Hf O O O O Hf O O Hf Hf O O O Hf O O Hf O Hf O O O Hf Hf O O O Hf Hf O O O O Hf O O Mg Zr Mg O Mg Mg O O Zr O O Mg O Mg O O O O", "tags": "101110011011010001010010011000100001011110010000100011110011111001010101211122122221221112212111211211222111121122221212211221122111221221112221111111111111111111", "positions_angstrom": [[7.978, 2.397, 10.481], [5.072, 6.774, 6.796], [6.334, 5.384, 9.597], [8.929, 4.09, 12.4], [0.649, 8.206, 12.221], [7.881, 7.636, 6.459], [1.552, 8.604, 6.801], [6.33, 9.891, 12.183], [4.684, 5.35, 9.865], [4.148, 9.952, 6.634], [0.981, 1.92, 12.635], [4.772, 6.916, 10.44], [2.979, 3.093, 6.703], [5.022, 1.889, 12.366], [3.766, 5.393, 8.526], [9.77, 1.144, 8.89], [4.413, 2.364, 6.935], [7.489, 9.41, 11.214], [8.202, 1.289, 9.294], [4.206, 4.153, 10.847], [1.189, 4.68, 8.285], [5.832, 3.13, 6.627], [3.871, 10.112, 13.243], [2.469, 7.542, 7.666], [9.342, 5.638, 5.738], [1.394, 6.879, 11.675], [3.787, 0.806, 12.181], [9.357, 4.074, 6.184], [6.7, 7.83, 8.65], [0.802, 9.751, 7.665], [1.187, 6.67, 10.084], [0.252, 5.694, 9.146], [4.373, 0.968, 6.086], [9.897, 6.681, 8.146], [2.63, 5.498, 6.203], [7.297, 7.775, 11.017], [3.447, 0.871, 9.088], [0.524, 2.867, 11.382], [0.6, 9.873, 10.258], [6.448, 3.959, 12.09], [0.777, 5.41, 12.278], [7.42, 2.819, 6.906], [1.883, 1.278, 8.904], [4.144, 4.151, 13.492], [0.444, 3.66, 6.096], [4.423, 2.023, 8.523], [1.805, 4.212, 6.828], [0.62, 0.262, 8.904], [8.945, 9.46, 11.902], [3.784, 10.035, 8.226], [9.432, 7.019, 6.605], [6.34, 7.835, 7.073], [7.959, -0.103, 14.667], [9.822, 4.861, 10.136], [6.36, 7.002, 9.976], [2.846, 6.862, 12.346], [8.34, 2.939, 5.498], [7.462, 1.465, 7.84], [1.8, 5.505, 15.034], [3.725, 0.438, 10.614], [4.896, 3.558, 12.252], [10.276, 4.293, 11.572], [1.537, 6.987, 15.691], [3.541, 6.37, 7.251], [8.438, 3.956, 7.582], [7.636, 10.358, 9.876], [2.795, 9.296, 5.928], [7.753, 3.021, 11.999], [5.598, 9.187, 6.508], [0.311, 0.428, 12.65], [0.24, 7.899, 6.062], [10.51, 9.607, 11.731], [8.108, 2.691, 21.247], [7.006, 5.625, 16.993], [2.976, 6.371, 19.058], [9.949, 4.496, 15.956], [8.108, 9.692, 21.247], [4.269, 0.938, 21.744], [1.526, 1.07, 19.226], [1.604, 6.187, 22.839], [8.152, 0.94, 23.204], [10.636, 6.189, 21.445], [10.635, 2.688, 21.447], [7.819, 2.542, 19.153], [2.899, 4.437, 23.215], [1.604, 2.687, 22.84], [4.014, 8.029, 19.595], [3.781, 10.005, 17.453], [9.213, 0.824, 19.55], [8.151, 4.439, 23.202], [6.859, 2.686, 22.834], [5.062, 8.358, 15.124], [9.522, 4.438, 21.731], [2.665, 2.743, 19.039], [5.364, 4.366, 17.915], [7.755, 9.596, 19.106], [0.458, 0.937, 23.26], [9.466, 6.183, 17.839], [9.194, 9.5, 17.698], [5.712, 0.936, 23.265], [1.727, 6.755, 17.314], [6.686, 0.851, 19.286], [1.605, 9.686, 22.84], [0.457, 4.438, 23.261], [2.858, 6.19, 21.258], [6.727, 4.446, 19.392], [10.434, 4.226, 17.991], [9.254, 4.376, 19.623], [5.278, 0.943, 17.713], [10.634, 9.687, 21.448], [10.417, 7.477, 15.732], [4.047, 0.99, 19.535], [5.382, 9.687, 21.452], [6.858, 6.186, 22.833], [2.899, 0.94, 23.216], [5.711, 7.936, 23.265], [5.976, 7.782, 16.808], [9.522, 0.938, 21.732], [4.024, 2.804, 17.561], [2.857, 2.692, 21.256], [8.109, 6.191, 21.246], [7.901, 6.108, 19.231], [7.751, 7.799, 15.771], [2.899, 7.939, 23.213], [4.271, 7.937, 21.742], [9.214, 7.904, 19.671], [10.652, 7.992, 18.185], [5.711, 4.437, 23.264], [8.151, 7.938, 23.201], [9.262, 2.585, 17.767], [2.714, 9.75, 19.132], [10.518, 0.864, 17.788], [0.457, 7.936, 23.262], [5.382, 2.687, 21.452], [1.594, 4.591, 19.062], [6.859, 9.686, 22.834], [9.522, 7.937, 21.731], [1.208, 9.614, 17.72], [6.531, 2.675, 17.527], [6.804, 7.694, 18.844], [5.383, 6.186, 21.45], [4.269, 4.437, 21.743], [2.857, 9.693, 21.257], [4.073, 4.505, 19.547], [2.64, 5.222, 13.372], [6.307, 0.436, 13.964], [9.124, 9.314, 15.746], [10.28, 0.527, 15.845], [9.338, 1.33, 14.396], [1.124, 3.612, 15.473], [5.139, 0.799, 15.524], [0.466, 2.61, 13.968], [8.705, 6.062, 15.962], [7.766, 1.925, 13.177], [2.553, 1.79, 12.514], [3.81, 8.129, 13.56], [1.26, 2.748, 17.282], [3.678, 9.783, 15.559], [2.415, 8.147, 15.004], [4.511, 6.237, 17.536], [1.523, 7.874, 19.563], [6.427, 9.681, 17.439]]}, "run_times": ["melt and quench of 2 cells with the learned potential PET-MAD, 64 runs (162 atoms): 2,016 to 4,498 s each on 4 vCPUs (AMD EPYC, Intel Xeon).", "r²SCAN relaxation, 128 runs (162 atoms): 100 to 1,011 s each on 16 vCPUs (AMD EPYC, Intel Xeon).", "HSE06 single point, 4 runs (162 atoms): 415 to 846 s each on 16 vCPUs (AMD EPYC, Intel Xeon)."]}